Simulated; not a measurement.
{"formula": "MgCo6Zn6", "space_group": "Immm", "property": "magnetocrystalline anisotropy and orbital moments", "method": {"name": "r²SCAN with spin–orbit coupling, in the projected form, by second variation, summed by tetrahedra, without the spins' canting", "program": "dft", "known_error": "On 20 ferromagnetic metals in our tests, given their measured structures and orders, it had the measured easy direction for 16 and the anisotropy constant within a factor of two for 10, but another order can reverse its sign. r²SCAN has no unique form for spins that can tilt. On 60 random magnets with small cells, in the DFT code but with smearing, older PAW data and coarser k-meshes, the spin–orbit part in its multicollinear form, which we trust less, differed from the projected form's by a median of 21%, and had the other sign for 6."}, "notes": ["The anisotropy field is 2K/M, the magnetic hardness is √(K/μ₀M²), and the bound on the energy product is for a coercivity as large as that field.", "The anisotropy is for 0 K, and includes the dipolar energy. We haven't tested the orbital moments against measurements.", "An element's sites are numbered as they come in the structure.", "The remaining notes are on the crystal's structure and ground state.", "r²SCAN puts the magnetic metals Cr, Fe and Co too low in energy beside many of their compounds, so one that has been made can seem unstable, most of all where that element is among its competing phases.", "r²SCAN can give a metal moments that are too large, or that the real one lacks, and can choose the wrong order."], "values": {"anisotropy_constant_MJ_per_m3": 1.35, "anisotropy_energy_meV_per_magnetic_atom": 0.24, "easy_axis": "b", "direction_is_clear_of_the_k_point_error": true, "anisotropy_field_T": 5.8, "magnetic_hardness_parameter": 2.23, "bound_on_the_energy_product_kJ_per_m3": 68, "spin_magnetisation_T": 0.58, "orbital_moments_μB": {"spins along b": {"Co1": 0.084, "Co2": 0.082, "Zn1": -0.003, "Zn2": 0.001, "Zn3": 0.001}, "spins along a": {"Co1": 0.064, "Co2": 0.066, "Zn1": -0.002, "Zn2": -0.002, "Zn3": -0.002}}}, "structure": {"cell": {"a": 4.837, "b": 8.446, "c": 8.38}, "sites": [["Mg", "2a", 0, 0, 0], ["Co", "4h", 0, 0.259, 0.5], ["Co", "8k", 0.25, 0.25, 0.25], ["Zn", "4g", 0, 0.3267, 0], ["Zn", "4i", 0, 0, 0.344], ["Zn", "4j", 0.5, 0, 0.1856]], "relaxed_in": "r²SCAN", "starting_structure": "a calculated one from the Alexandria database"}, "ground_state": {"method": "r²SCAN", "program": "dft", "energy_above_hull_meV_per_atom": 48, "magnetic_order": "ferromagnetic"}, "notes_on_the_results": {"notes": ["Spin–orbit coupling is added to the collinear state by second variation. In r²SCAN the spin moments within atomic spheres are Co1 1.64, Co2 1.60, Zn1 −0.05, Zn2 −0.04, Zn3 −0.04 μB.", "The easiest direction is b. Spins along a cost 0.240 meV per magnetic atom more, and along c, the hardest, 0.240. The barrier between the first two is K = 1.35 MJ/m³, to within about 0.05 from the k-points and how they are summed.", "In meV per magnetic atom, the energy along a less that along b is made of +0.259 from spin–orbit coupling in second variation with smearing, +0.005 from removing the smearing and −0.024 from the dipolar fields between the atoms (without a sample's shape). Half the change in each element's spin–orbit energy is Mg +0.000, Co +0.270, Zn −0.014. That splits what two elements cause together equally between them, and would add up to the first part if second order were exact.", "Orbital moments are means over a site's atoms, projected on orthogonalised (Löwdin) atomic orbitals, in second variation, and positive where parallel to the atom's spin.", "The dipolar part is summed over the spin density of the run without spin–orbit coupling. It leaves out each atom's field on itself, taking an atom to be all the points that lie nearest to it.", "In its projected form, r²SCAN sees the spin density only along the direction that is being tested, so a tilt of the spins away from that direction has no exchange field. Symmetry lets the spins cant when they lie along some of these directions. The projected form leaves out the energy of that canting, which can exceed the whole anisotropy, and reverse its sign.", "The finest k-mesh has 2,880 points. The directions' energies are summed on it by tetrahedra, which have no smearing but converge more slowly with the k-mesh. The density, the spin and orbital moments and the elements' shares have a Gaussian smearing of 0.1 eV. The PAW data and the cutoff, of 561 eV, are the defaults of the DFT code."]}, "run_times": {"this_property": ["r²SCAN single point (13 atoms, 360 k-points, spin-polarised): 82 s on 8 vCPUs (Intel Xeon).", "NumPy and SciPy, dipolar sum over the spin density: 12 s on 8 vCPUs (Intel Xeon).", "r²SCAN single point with force-theorem magnetic anisotropy, continued from the converged state (13 atoms, 360 k-points, 2,880-point k-mesh for the non-self-consistent bands, spin-polarised): 12 min on 8 vCPUs (Intel Xeon).", "Together these used 1.8 vCPU-hours."]}}